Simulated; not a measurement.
{"formula": "VPt6Sb", "space_group": "P4/mmm", "property": "relaxed structure and formation energy", "method": {"name": "r²SCAN", "program": "our DFT code", "known_error": "On magnetic metals in our tests, it missed measured formation enthalpies by 0.08 eV per atom and volumes by 2% on average. Its competing phases and elements may have used any of our builds. Put on one zero, their energies agreed within 0.13 meV per atom in nine of ten, but about one magnetic run in fifty ended in another state."}, "notes": ["A learned potential took the relaxation's first steps, and DFT finished it. No distortion of lower symmetry was looked for, except any that an order of spins or orbitals brings, so the crystal may be unstable against one.", "The values with spin–orbit coupling rest on a further run, with no atom moved and the spins started along c. All the others leave it out. In our tests on six compounds, our DFT code and VASP differed by 0.01 eV per atom on average in the coupling's effect on the formation energy.", "The hull is built from a list of measured and predicted phases of these elements, in the same method. Most of those were relaxed by a learned potential and then loosely by DFT, which in a few left the potential's cell as it was.", "In our tests the cohesive energies of 22 transition metals missed by 0.4 eV per atom on average, and a compound carries its elements' errors in proportion.", "The states at the Fermi level are averaged over about 0.1 eV.", "A label such as Pt1 counts that element's sites, in the structure's order.", "The formation energy is relative to bcc V, fcc Pt and rhombohedral Sb.", "Our list of phases has no other structure of this formula, so none was compared.", "r²SCAN can give a metal moments that are too large, or that the real one lacks, and can choose the wrong order."], "structure": {"cell": {"a": 3.965, "c": 8.019}, "sites": [["V", "1a", 0, 0, 0], ["Pt", "1c", 0.5, 0.5, 0], ["Pt", "1d", 0.5, 0.5, 0.5], ["Pt", "4i", 0, 0.5, 0.2377], ["Sb", "1b", 0, 0, 0.5]], "relaxed_in": "r²SCAN", "before_relaxation": {"source": "a calculated one from the Alexandria database", "space_group": "P4/mmm", "cell": {"a": 3.982, "c": 8.111}, "sites": [["V", "1a", 0, 0, 0], ["Pt", "1c", 0.5, 0.5, 0], ["Pt", "1d", 0.5, 0.5, 0.5], ["Pt", "4i", 0, 0.5, 0.2353], ["Sb", "1b", 0, 0, 0.5]]}}, "values": {"formation_energy_eV_per_atom": -0.333, "energy_above_hull_meV_per_atom": 72, "cohesive_energy_eV_per_atom": 5.5, "band_gap_eV": 0.0, "states_at_fermi_level_per_eV_per_atom": 0.68, "unenhanced_sommerfeld_coefficient_mJ_per_K2_per_mol_of_atoms": 1.61, "density_g_per_cm3": 17.69, "volume_Å3_per_atom": 15.76, "magnetic_order": "ferromagnetic", "kind_of_order_is_decided_in_this_method": true, "net_moment_μB_per_formula_unit": 2.07, "formation_energy_with_spin_orbit_eV_per_atom": -0.305, "band_gap_with_spin_orbit_eV": 0.0, "states_at_fermi_level_with_spin_orbit_per_eV_per_atom": 0.67, "dimensions_of_bonding": 3, "is_polar": false, "nearest_neighbours_Å": {"Pt–Pt": 2.75, "V–Pt": 2.75, "Pt–Sb": 2.8}, "neighbours": {"V": "12 Pt (8 at 2.75 and 4 at 2.80 Å) [cuboctahedron]", "Pt1": "8 Pt at 2.75 Å and 4 V at 2.80 Å [cuboctahedron]", "Pt2": "4 Sb at 2.80 Å and 8 Pt at 2.89 Å [cuboctahedron]", "Pt3": "2 V at 2.75 Å, 8 Pt (2 at 2.75, 4 at 2.80 and 2 at 2.89 Å) and 2 Sb at 2.89 Å [cuboctahedron]", "Sb": "12 Pt (4 at 2.80 and 8 at 2.89 Å) [cuboctahedron]"}, "shortest_distances_of_other_pairs_Å": {"V–V": 3.96, "Sb–Sb": 3.96}, "lowest_mixture_of_other_formulas": [{"formula": "VPt5", "space_group": "Cmmm", "share_of_atoms": 0.562, "formation_energy_eV_per_atom": -0.39, "structure_is_from": "Alexandria"}, {"formula": "Pt3Sb2", "space_group": "R32", "share_of_atoms": 0.312, "formation_energy_eV_per_atom": -0.387, "structure_is_from": "our own calculations"}, {"formula": "VPt3", "space_group": "Pm-3m", "share_of_atoms": 0.125, "formation_energy_eV_per_atom": -0.524, "structure_is_from": "the Materials Project"}], "energy_above_that_mixture_meV_per_atom": 72}, "run_times": {"relaxation_and_ground_state": ["The learned potential PET-OMat, first guess at the structure, which DFT may not use (8 atoms): 7 s on 4 vCPUs (AMD EPYC).", "Our DFT code, r²SCAN single point, 7 runs (8 atoms): from 13 s (384 k-points, light settings) to 57 s (726 k-points, spin-polarised) on 4 vCPUs, summing to 3.1 min.", "Our DFT code, r²SCAN single point, 7 runs (spin-polarised): from 11 s (16 atoms, 250 k-points, light settings) to 37 s (16 atoms, 384 k-points) on 16 vCPUs, summing to 2.1 min.", "Our DFT code, r²SCAN relaxation (8 atoms, 294 k-points, spin-polarised, 7 steps): 22 s on 16 vCPUs (AMD EPYC).", "Our DFT code, r²SCAN single point with band energies (8 atoms, 726 k-points, bands at 164 k-points, spin-polarised): 19 s on 16 vCPUs (AMD EPYC).", "Our DFT code, r²SCAN single point with density of states (8 atoms, 144 k-points, 1,152-point k-mesh for the density of states, spin-polarised): 14 s on 16 vCPUs (Intel Xeon).", "Our DFT code, r²SCAN+SOC single point with density of states (8 atoms, 144 k-points, 1,152-point k-mesh for the density of states): 35 s on 16 vCPUs (Intel Xeon).", "Together these used 70 vCPU-minutes."]}}